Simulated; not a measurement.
{"step": "H in the O vacancy → the vacancy + H on a nearby anion, in a cell of charge +1", "site": "a vacancy of O", "place": "5.9 Å into the orthorhombic Hf₀.₅Zr₀.₅O₂ from interface 1, orthorhombic Hf₀.₅Zr₀.₅O₂(100) under amorphous SiO₂", "stack": "orthorhombic Hf₀.₅Zr₀.₅O₂(100) on amorphous SiO₂", "series": ["the reactions of one O vacancy (at O57, a vacancy of O) in a stack of orthorhombic Hf₀.₅Zr₀.₅O₂(100) on amorphous SiO₂, by the reagent", "the step H in the O vacancy → the vacancy + H on a nearby anion, in a cell of charge +1, at the O vacancy of orthorhombic Hf₀.₅Zr₀.₅O₂ in a stack of orthorhombic Hf₀.₅Zr₀.₅O₂(100) on amorphous SiO₂, by its depth at interface 1, orthorhombic Hf₀.₅Zr₀.₅O₂(100) under amorphous SiO₂", "H in the O vacancy → the vacancy + H on a nearby anion, in a cell of charge +1, at the vacancy that O57 leaves in a stack of orthorhombic HfO₂(100) on amorphous SiO₂, and in stacks of the same bonding, by the share of Zr among Hf and Zr"], "model": "The clean cell has 261 atoms and is 11.3 × 11.3 Å in the plane. It repeats 13 Å of orthorhombic Hf₀.₅Zr₀.₅O₂ and 13 Å of amorphous SiO₂, with no vacuum. The periodic stack has 13 Å of orthorhombic Hf₀.₅Zr₀.₅O₂(100), at its own lattice, and 13 Å of amorphous SiO₂, with two abrupt interfaces and no hydrogen. The crystal's longest axis is normal to the interfaces, so it is polarised along them, and not across them. The glass was melted and quenched between the crystal's faces, with springs to keep the crystal whole, on the learned potential NEP89, and then annealed on the learned potential PET-MAD, while a restraint kept the layers from polarising along the normal. This one was chosen from 8 that r²SCAN relaxed, by their energies, gaps, built-in fields and odd coordinations. It was made with Hf, of which Zr then replaced half, in an ordered pattern. r²SCAN aged it by keeping whichever of 252 local disturbances lowered it, and relaxed its atoms and its period. It is one model of many possible local structures.", "method": "Plane-wave PAW DFT in our DFT code, with waves that fade out about a cutoff of 510 eV and end at 561, the one k-point (¼, ¼, ¼) and 0.01 eV of Gaussian smearing. A model of springs sketched routes for this step, with its possible partners and the sides from which they meet. A learned potential followed those, and proposed 4 routes. The meta-GGA r²SCAN took a single point at each one's top, and relaxed the ends of the lowest 3, with all atoms free in a fixed lattice. It ran a climbing-image nudged elastic band of five inner images on 1 of them. The screened hybrid HSE06 then relaxed that route's ends and band again. The values in the double range-separated hybrid HISS are single points on HSE06's structures. A charge's periodic images are removed by this study's own solution of Komsa and Pasquarello's model for layered dielectrics. A band edge is the bulk's in the same functional, lined up by the potential in its layer. Every functional's start, top and end were solved with a search for lower electronic states. This is one step at one site of one model, and another mechanism can be lower. The energies have no vibrations, tunnelling or temperature.", "known_errors": "Against 10 measured activation energies of H₂'s reaction with dangling bonds and of the H's loss, with zero-point terms, HSE06 was 0.35 eV off on average (16% of their size). That missed our marks, but beat predicting no change between like cases. The others' mean misses were: HISS 0.36 eV (17%), r²SCAN 0.39 eV (18%). At the Si and Ge of a channel, its barriers counted from H₂ in the gas were on average 0.33 eV too low (21%), and its energies to free an H atom 0.48 eV too high (18%). Some of the measured barriers count from H₂ dissolved in the oxide, which could move that first error by 0.1 eV (6%) either way. Those are all in Si, SiGe, SiC or SiO₂, and no other material's, passivant's or step's energy was checked. In 162 cases drawn at random, a wider search from another seed found a top over 0.1 eV lower in r²SCAN for 11, by up to 1.05 eV (65% of its barrier). In 124 cases, VASP's r²SCAN barrier on the same structures differed by 0.01 eV on average (0.9%).", "conventions": "The reaction energy is the end's less the start's. Each is this route's own local minimum, with the reactants or the products side by side, and their lowest form can lie well under it. Atoms keep their numbers in the clean stack, but for added ones and the site's own H, which follow those, and z runs across the layers. Each near atom is given in one periodic image, so a bond may cross the cell's edge. An IAO charge is an atom's charge in our DFT code's intrinsic atomic orbitals. This thin cell's gap is wider than the bulk's, so it can hold a carrier on atoms that it would leave in a thick layer.", "bonds_in_HSE06": {"broken": ["Zr23–H262", "Hf27–H262"], "formed": ["O94–H262"]}, "barrier_eV": {"HSE06": 2.81, "HISS": 3.01, "r²SCAN": 2.89}, "reverse_barrier_eV": {"HSE06": 0.08, "HISS": 0.12, "r²SCAN": 0.03}, "reaction_energy_eV": {"HSE06": 2.73, "HISS": 2.89, "r²SCAN": 2.85}, "agreement_of_the_functionals": {"spread_of_the_barrier": "0.20 eV, or 7% of HSE06's barrier", "all_give_the_reaction_energy_one_sign": true}, "paths": {"HSE06": {"distance_along_it_angstrom": [0.0, 0.41, 0.85, 1.28, 1.69, 2.08, 2.41], "uncorrected_energy_eV": [0.0, 0.17, 0.78, 2.0, 2.81, 2.76, 2.73], "lengths_angstrom": {"Zr23–H262": [2.12, 2.06, 2.05, 2.2, 2.43, 2.53, 2.6], "Hf27–H262": [2.21, 2.44, 2.76, 2.99, 3.19, 3.53, 3.81], "Zr32–H262": [2.24, 2.12, 2.05, 2.02, 2.07, 2.24, 2.4], "O94–H262": [2.62, 2.36, 2.03, 1.58, 1.11, 1.0, 0.98]}}, "r²SCAN": {"distance_along_it_angstrom": [0.0, 0.39, 0.9, 1.35, 1.81, 2.1, 2.41], "uncorrected_energy_eV": [0.0, 0.14, 0.84, 2.1, 2.89, 2.87, 2.85], "lengths_angstrom": {"Zr23–H262": [2.12, 2.06, 2.03, 2.19, 2.45, 2.53, 2.6], "Hf27–H262": [2.21, 2.44, 2.82, 3.07, 3.31, 3.56, 3.83], "Zr32–H262": [2.24, 2.12, 2.03, 2.0, 2.1, 2.23, 2.4], "O94–H262": [2.64, 2.41, 2.03, 1.57, 1.08, 1.0, 0.98]}}}, "hydrogen's_vibrations_in_r²SCAN": {"moving_atoms_with_all_others_held": ["H262"], "harmonic_modes_per_cm": {"start": [760, 986, 1330], "top": [356, 1100, 1942], "end": [630, 832, 3336]}, "note": "The top's unstable mode needs atoms that are held here, so it isn't among these, and the top's zero-point term keeps a mode too many.", "zero_point_energy_to_add_eV": {"barrier": {"H": 0.02, "D": 0.014}, "reverse_barrier": {"H": -0.087, "D": -0.061}, "reaction_energy": {"H": 0.107, "D": 0.076}}}, "rates": {"about": "Estimates as (kT/h) exp(−barrier/kT), with any zero-point term above, and with no entropy or tunnelling. They are for atoms that already lie as at that end, so the supply of a reactant isn't in them. A barrier under 0.15 eV has none, nor has a path with no top between its ends, or an end that is held or that lies over a dip. The isotope ratio is from the harmonic partition functions of the modes above. An error of 0.1 eV is a factor of 18 at 125 °C, and of 6 at 400 °C.", "forward at 125 °C": {"log10_per_second": {"HSE06": -22.9, "HISS": -25.4, "r²SCAN": -23.9}, "spread_in_decades": 2.5, "rate_over_that_with_D_for_every_moving_H": 0.8}, "forward at 400 °C": {"log10_per_second": {"HSE06": -8.0, "HISS": -9.5, "r²SCAN": -8.6}, "spread_in_decades": 1.5, "rate_over_that_with_D_for_every_moving_H": 0.9}}, "electrons_in_HSE06": {"gap of orthorhombic Hf₀.₅Zr₀.₅O₂, eV": 5.57, "start": {"iao_charges": {"H262": -0.36, "Zr23": 1.58, "Hf27": 1.49, "Zr32": 1.57, "O94": -0.78}, "localised orbitals over the valence edge of orthorhombic Hf₀.₅Zr₀.₅O₂": [{"eV": 5.36, "spin": "both", "filling": 0.0, "largest_shares": {"Zr23": 0.23, "Zr32": 0.1, "H262": 0.1, "Zr12": 0.05}}]}, "top": {"iao_charges": {"H262": 0.17, "Zr23": 1.4, "Hf27": 1.39, "Zr32": 1.41, "O94": -0.79}, "localised orbitals over the valence edge of orthorhombic Hf₀.₅Zr₀.₅O₂": [{"eV": 2.88, "spin": "both", "filling": 1.0, "largest_shares": {"H262": 0.28, "Zr23": 0.14, "Hf27": 0.1, "Zr32": 0.1}}, {"eV": 5.38, "spin": "both", "filling": 0.0, "largest_shares": {"Zr23": 0.18, "Zr32": 0.11, "Hf27": 0.05, "H262": 0.05}}]}, "end": {"iao_charges": {"H262": 0.34, "Zr23": 1.36, "Hf27": 1.33, "Zr32": 1.37, "O94": -0.75}, "localised orbitals over the valence edge of orthorhombic Hf₀.₅Zr₀.₅O₂": [{"eV": 3.21, "spin": "both", "filling": 1.0, "largest_shares": {"Zr23": 0.2, "Zr32": 0.18, "Hf27": 0.16, "H262": 0.11}}, {"eV": 5.35, "spin": "both", "filling": 0.0, "largest_shares": {"Zr23": 0.16, "Zr32": 0.15, "Hf27": 0.05, "Zr12": 0.03}}]}}, "ends_in_HSE06": {"start": [{"atom": "H262", "bonds_angstrom": {"Zr23": 2.121, "Hf27": 2.213, "Zr32": 2.24}, "bond_angles_degrees": [106.4, 125.8, 127.0]}, {"atom": "Zr23", "bonds_angstrom": {"O62": 2.08, "O70": 2.107, "O76": 2.117, "H262": 2.121, "O52": 2.147, "O86": 2.159, "O73": 2.237}}, {"atom": "Hf27", "bonds_angstrom": {"O54": 2.026, "O67": 2.087, "O69": 2.117, "O78": 2.138, "O81": 2.142, "O77": 2.197, "H262": 2.213}}, {"atom": "Zr32", "bonds_angstrom": {"O94": 1.988, "O107": 2.08, "O77": 2.135, "O90": 2.141, "O120": 2.205, "O66": 2.236, "H262": 2.24}}, {"atom": "O94", "bonds_angstrom": {"Zr32": 1.988, "Hf38": 2.133, "Zr43": 2.228}, "bond_angles_degrees": [102.4, 122.9, 132.0]}], "end": [{"atom": "H262", "bonds_angstrom": {"O94": 0.976}}, {"atom": "Zr23", "bonds_angstrom": {"O62": 2.097, "O86": 2.12, "O52": 2.139, "O70": 2.154, "O76": 2.188, "O73": 2.306}}, {"atom": "Hf27", "bonds_angstrom": {"O54": 2.02, "O67": 2.126, "O69": 2.143, "O81": 2.155, "O78": 2.201, "O77": 2.206}}, {"atom": "Zr32", "bonds_angstrom": {"O77": 2.087, "O66": 2.112, "O107": 2.127, "O94": 2.143, "O90": 2.19, "O120": 2.191}}, {"atom": "O94", "bonds_angstrom": {"H262": 0.976, "Zr32": 2.143, "Hf38": 2.29, "Zr43": 2.322}, "bond_angles_degrees": [85.2, 92.8, 100.6, 113.8, 126.9, 127.9]}]}, "near_atoms_in_HSE06_angstrom": {"start": {"H262": [0.74, -0.29, -1.28], "O94": [0.05, 0.06, 1.23], "O73": [-1.37, 1.41, -0.57], "Zr32": [1.28, -1.38, 0.61], "Zr23": [-1.19, -0.18, -2.14], "Hf38": [0.04, 2.17, 0.89], "O90": [-0.43, -2.53, 0.01], "O70": [-2.55, -0.88, -0.69], "O81": [1.85, 2.01, -0.09], "O115": [-1.77, 1.65, 2.11], "O77": [2.98, -0.8, -0.53], "Hf27": [2.51, 0.92, -1.82], "Zr34": [-3.17, 0.89, 0.49], "Zr43": [-1.22, -0.14, 3.04], "O120": [2.75, -0.59, 2.04], "O105": [-2.94, -0.72, 1.86], "O128": [-0.99, -2.22, 2.64], "O52": [-0.97, -2.25, -2.66], "O147": [0.7, -0.13, 3.73], "O130": [1.37, 2.42, 2.52], "O66": [1.94, -3.1, -0.66], "O54": [1.28, 2.27, -2.7], "O86": [0.17, 0.0, -3.81], "O107": [1.64, -2.84, 2.03], "O69": [2.78, -0.72, -3.13]}, "top, those over 0.1 Å from the start": {"H262": [0.0, 0.0, 0.0], "O94": [0.05, 0.06, 1.11], "Zr32": [1.36, -1.46, 0.54], "Hf38": [0.03, 2.27, 0.88], "O90": [-0.41, -2.65, 0.08]}, "end, those over 0.1 Å from the start": {"H262": [-0.53, 0.0, 0.38], "Zr32": [1.38, -1.44, 0.48], "Zr23": [-1.09, -0.2, -2.15], "Hf38": [0.04, 2.28, 0.9], "O90": [-0.41, -2.63, 0.08], "O77": [3.07, -0.83, -0.58], "Zr43": [-1.31, -0.13, 3.12]}}, "other_routes_in_r²SCAN": ["Its end relaxed to the start's bonds, or most of the way."], "run_times": ["r²SCAN relaxation in our DFT code (261 atoms): 148 s on 16 vCPUs (AMD EPYC).", "r²SCAN single point with a search for lower states in our DFT code, 4 runs (261 atoms): 239 to 984 s each on 16 vCPUs (AMD EPYC, Intel Xeon).", "sketches of the reaction's routes from a model of springs: 4 s on 2 vCPUs (AMD EPYC).", "searches for saddles and their ends with a learned potential, and not DFT (261 atoms): 19 s on one shared H100.", "r²SCAN single point in our DFT code, 4 runs (261 atoms): 61 to 93 s each on 16 vCPUs (AMD EPYC, Intel Xeon).", "r²SCAN relaxation of a reaction's end in our DFT code, 6 runs (261 atoms): 115 to 383 s each on 16 vCPUs (AMD EPYC, Intel Xeon).", "r²SCAN elastic band in our DFT code (261 atoms): 663 s on 16 vCPUs (AMD EPYC).", "HSE06 relaxation in our DFT code (261 atoms): 552 s on 16 vCPUs (AMD EPYC).", "HSE06 single point with a search for lower states in our DFT code (261 atoms): 51 s on one H200.", "HSE06 relaxation of a reaction's end in our DFT code (261 atoms): 3,659 s on 16 vCPUs (Intel Xeon).", "HSE06 relaxation of a reaction's end in our DFT code (261 atoms): 21 s on one H100.", "HSE06 elastic band in our DFT code (261 atoms): 105 s on one H100.", "HSE06 single point with a search for lower states in our DFT code, 3 runs (261 atoms): 54 to 64 s each on one H100.", "HISS single point with a search for lower states in our DFT code, 4 runs (261 atoms): 71 to 81 s each on one H100.", "r²SCAN displacements of hydrogen in our DFT code, 3 runs (261 atoms): 204 to 278 s each on 16 vCPUs (AMD EPYC, Intel Xeon)."]}